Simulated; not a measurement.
{"formula": "VW2Mo5", "space_group": "I4/mmm", "property": "Bader charges", "method": {"name": "r²SCAN, with Bader's analysis of the density", "program": "our DFT code", "known_error": "In our tests on over 100 crystals, our DFT code's and VASP's mean charges of an element differed by 0.01 e in the median, and by about 0.3 e at most, in perchlorates, where our DFT code's match a calculation with all the electrons."}, "notes": ["Sites are numbered by element in the order of the structure's list, and are given only where an element's atoms differ by 0.05 e or more.", "A Bader charge is not an oxidation state: in a salt it's usually smaller, and in an alloy it also counts how the atoms share the space.", "Our own script averages the atoms' charges, and gives any maximum of the density on a bond between two like atoms of a non-metal or metalloid to those atoms.", "Electrons between the atoms, as in an electride, count as an atom's unless the density has a maximum there.", "The values leave out spin–orbit coupling."], "values": {"mean_charges_e": {"V": 0.81, "W": -0.21, "Mo": -0.08}, "charges_of_unlike_sites_e": {"Mo1": 0.02, "Mo2": -0.1}, "mean_basin_volumes_Å3": {"V": 10.7, "W": 16.9, "Mo": 15.8}}, "structure": {"cell": {"a": 6.274, "c": 6.27}, "sites": [["V", "2a", 0, 0, 0], ["W", "4c", 0, 0.5, 0], ["Mo", "2b", 0, 0, 0.5], ["Mo", "8f", 0.25, 0.25, 0.25]], "relaxed_in": "r²SCAN", "starting_structure": "a calculated one from the Alexandria database"}, "ground_state": {"method": "r²SCAN", "program": "our DFT code", "energy_above_hull_meV_per_atom": 7, "magnetic_order": "none"}, "run_times": {"this_property": ["Our DFT code, r²SCAN single point with Bader charges (8 atoms, 9×9×9 k-mesh): 28 s on 4 vCPUs (AMD EPYC)."]}}